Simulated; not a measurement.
{"formula": "Ba2BiTaO6", "space_group": "C2/m", "property": "point defect", "of": {"defect": "Bi vacancy"}, "method": {"name": "HSE06 supercell at one k-point, with the atoms held where r²SCAN left them after a search in PBEsol, and corrected for its size", "program": "VASP 6.6.1, with our DFT code for the band gap and the permittivities, and pydefect 0.10.1 for the correction", "known_error": "This sort of defect wasn't checked systematically, but donors' levels deeper than 0.1 eV were 0.3 eV from measured ones on average, and anion vacancies' 0.5 eV."}, "notes": ["Charges from +1 to −3 were calculated, in a supercell of 60 atoms whose images lie 10.5 Å apart. There, at one mean-value k-point, away from Γ, VASP relaxed 28 defect structures with PBEsol, and then, with r²SCAN, the best at each charge that the defect held. A relaxation stops, often at its first step in the second functional, once it is predicted to gain under 4 meV more in the first or 8 meV in the second, and that gain is counted. One that runs out of steps may have up to 50 meV left. The size correction (after Kumagai and Oba) uses a static permittivity of 86 to 122 by axis.", "In such a compound of Bi and Ta, HSE06's gap may be too wide as well as too narrow, and the levels' depths err with it.", "The remaining notes are on the crystal's structure and ground state.", "With spin–orbit coupling a gap in r²SCAN is usually too narrow, so it needn't be nearer the real one than the gap without."], "caution": "Some of these results are doubtful; see the notes after them.", "structure": {"cell": {"a": 10.462, "b": 6.046, "c": 6.11, "beta": 125.29}, "sites": [["Ba", "4i", 0.2488, 0, 0.7442], ["Bi", "2a", 0, 0, 0], ["Ta", "2d", 0, 0.5, 0.5], ["O", "4i", 0.2712, 0, 0.2073], ["O", "8j", 0.0347, 0.2678, 0.3073]], "relaxed_in": "r²SCAN", "starting_structure": "a calculated one from the Materials Project"}, "values": {"host_band_gap_eV": 3.53, "stable_charges": null, "transition_levels": [{"charges": "+1/-3", "above_valence_band_eV": null, "below_conduction_band_eV": null}]}, "ground_state": {"method": "r²SCAN", "program": "our DFT code", "energy_above_hull_meV_per_atom": 10, "magnetic_order": "none"}, "notes_on_the_results": {"notes": ["The perfect crystal gains by a distortion that a defect or a carrier set off in another calculation, so it is probably unstable at 0 K, and these numbers are for the undistorted form.", "VASP then ran HSE06 on four of the defect's structures and on the perfect cell, with the atoms held. Those are the states that were stable in r²SCAN or might become so, and the hybrid hasn't tested any other charge. The valence-band top is the perfect cell's highest level, moved by r²SCAN's step from its k-point to the true top, and the gap of 3.5 eV is HSE06's by our DFT code. These values leave out spin–orbit coupling, which narrows the ground state's gap by 0.59 eV.", "As the Fermi level rises through the gap, the defect's charge seems to go from +1 to −3. (+1/−3) isn't settled: at a charge of −2, the search for a trapped hole found only one that has at most a quarter of its orbital on any one atom, and whose depth this method can't give. Such a carrier can still be a small polaron that one atom shares with its neighbours. By r²SCAN or r²SCAN+rVV10, with the self-interaction taken out, most that we examined had over two thirds of their orbital on seven atoms. Whatever that state's energy, the charges −1 and −3 cross 0.51 eV above the valence-band top and 3.02 eV below the conduction-band bottom. The charge of +1 may not be stable at all, since the state at a charge of −2 may lie lower.", "Counting from the valence-band top, the study from r²SCAN's energies, in the same gap, has (+1/−3) unsettled at 0.63 eV. Not all of that study's levels are settled.", "At a charge of −3, its 6 nearest O (at first 2.34 Å away) move about 0.1 Å outwards. At a charge of +1, its 6 nearest O (at first 2.34 Å away) move about 0.1 Å outwards.", "At a charge of +1 and −1 at least one starting structure didn't settle, or rearranged the whole cell, and is left out. At a charge of −1 or above, the vacancy's holes can bond the anions around it in many ways. So further starting structures brought those anions together, or moved one towards the empty site. The most promising new structures, if any, were also relaxed in r²SCAN, and count where it finds them clearly lower. A still lower one isn't ruled out.", "These further numbers aren't settled. By HSE06's own states, at +1, 0, −1 and −3, (+1/−3) lies 0.56 eV above the valence-band top.", "The remaining notes are on the crystal's structure and ground state.", "Without spin–orbit coupling, a wide gap in r²SCAN of an oxide of Bi is typically within about 10% of the measured edge of absorption."]}, "run_times": {"this_property": ["Our DFT code, r²SCAN single point (10 atoms, 4×4×4 k-mesh): 7 s on 4 vCPUs (AMD EPYC).", "Our DFT code, HSE06 single point with band energies (10 atoms, 4×4×4 k-mesh, bands at 1 k-point): 62 s on 16 vCPUs (AMD EPYC).", "Our DFT code, r²SCAN single point with band energies (10 atoms, 5×5×5 k-mesh, bands at 4 k-points): 13 s on 4 vCPUs (AMD EPYC).", "Our DFT code, r²SCAN DFPT Γ-point phonons, permittivity and Born charges with their ground state (10 atoms, 105 k-points, further k-points of its own for the field's response): 30 s on 16 vCPUs (AMD EPYC).", "Our DFT code, r²SCAN DFPT Γ-point phonons with their ground state (10 atoms, 7×7×7 k-mesh): 33 s on 16 vCPUs (AMD EPYC).", "pydefect, finite-size charge corrections, 35 runs: 2 to 3 s each on 4 vCPUs, summing to 78 s.", "Its runs, timed or not, include those on the perfect crystal, and the semilocal search for the defect's structures."]}}